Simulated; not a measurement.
{"series": "Ru(CH3C(O)CC(CH3)O)(acac)(CO)2* → Ru(acac)(CO)2* + CH3C(O)CC(CH3)O* (acac is acetylacetonate, C5H7O2), on the clean faces of conductors", "what_changes": "the face", "about": "These values are gathered from the members' own records, and the series may have further members that aren't given here. A pair of members is compared in the methods that have both. The methods disagree on it if two put it in opposite orders, each by more than any stated margin, and it's otherwise too close to tell if one is within that margin. Signs are counted likewise. A percentage is null where the mean size is within the margin. Agreement between methods doesn't show that they're right.", "quantities": [{"quantity": "the reaction's energy, in eV", "methods_and_checks": ["Plane-wave PAW DFT. rev-vdW-DF2 made the structures and vibrations, from starts that learned potentials proposed, and r²SCAN+rVV10, optB88-vdW and RPBE are single points on those structures. optB88-vdW is close kin to rev-vdW-DF2, so their agreement shows little, and RPBE has no dispersion, so it binds large fragments too weakly. A star marks what is adsorbed. Each fragment is alone in its cell on a clean face, where a film that grows is crowded and rough. Energies are electronic, with no zero-point energy unless they say so. Against 9 binding energies of H, O and small molecules on Ru, Rh and Ir, derived from measurements, the mean absolute error was 0.33 eV (29% of the mean size) in rev-vdW-DF2, 0.49 (43%) in r²SCAN+rVV10, 0.33 (29%) in optB88-vdW and 0.29 (25%) in RPBE. In rev-vdW-DF2, all of them were too strong. RPBE's error is mostly that of NH₃ and two alkanes, which it binds too weakly or not at all. In rev-vdW-DF2, 7 differences between them of over 0.2 eV (0.61 on average) were 25% off, and 100% had the right sign. So rev-vdW-DF2 missed our pass mark (0.2 eV and 25%, with differences under 50% off and 85% right in sign). Trends between faces are barely tested. No measured case had a halogen, a precursor or a large ligand, or was on Mo or a compound. In all 26 whole reactions that were checked against tabulated enthalpies (of metal halides, carbonyls and RuO₄), all four methods put the way from the gaseous precursor to the film too far uphill, by a mean 1.6 to 1.9 eV a molecule (47% to 57% of the mean size). Their spread doesn't show this error, and how it's shared among the steps is unknown."], "members": [{"member": "CsCl-type RuSi(110)", "rev-vdW-DF2": -1.03, "r²SCAN+rVV10": -0.92, "optB88-vdW": -1.0, "RPBE": -1.26}, {"member": "RuAl(100)", "note": "Ru(CH3C(O)CC(CH3)O)(acac)(CO)2* is 0.16 eV higher in rev-vdW-DF2 in the lowest pose found with no bond past the usual limit.", "rev-vdW-DF2": -1.3, "r²SCAN+rVV10": -1.19, "optB88-vdW": -1.28, "RPBE": -1.41}], "agreement": {"margin": 0.05, "all methods but RPBE": {"on_each_member's_sign": {"agree": 2, "disagree": 0}, "on_each_pair's_order": {"agree": 1, "disagree": 0}}, "all methods": {"on_each_member's_sign": {"agree": 2, "disagree": 0}, "on_each_pair's_order": {"agree": 1, "disagree": 0}}, "r²SCAN+rVV10 against rev-vdW-DF2": {"on_each_member's_sign": {"agree": 2, "disagree": 0}, "on_each_pair's_order": {"agree": 1, "disagree": 0}, "mean_difference": 0.11, "mean_absolute_difference_as_percent_of_the_mean_size": 9.4, "mean_absolute_difference_in_changes_between_members_as_percent_of_their_mean_size": 0.0}, "optB88-vdW against rev-vdW-DF2": {"on_each_member's_sign": {"agree": 2, "disagree": 0}, "on_each_pair's_order": {"agree": 1, "disagree": 0}, "mean_difference": 0.025, "mean_absolute_difference_as_percent_of_the_mean_size": 2.1, "mean_absolute_difference_in_changes_between_members_as_percent_of_their_mean_size": 3.7}, "RPBE against rev-vdW-DF2": {"on_each_member's_sign": {"agree": 2, "disagree": 0}, "on_each_pair's_order": {"agree": 1, "disagree": 0}, "mean_difference": -0.17, "mean_absolute_difference_as_percent_of_the_mean_size": 14.6, "mean_absolute_difference_in_changes_between_members_as_percent_of_their_mean_size": 44.4}}}, {"quantity": "the barrier, as the rise from the reactants to the highest of them, the top and the products, in eV", "methods_and_checks": ["Plane-wave PAW DFT. rev-vdW-DF2 made the structures and vibrations, from starts that learned potentials proposed, and r²SCAN+rVV10, optB88-vdW and RPBE are single points on those structures. optB88-vdW is close kin to rev-vdW-DF2, so their agreement shows little, and RPBE has no dispersion, so it binds large fragments too weakly. A star marks what is adsorbed. Each fragment is alone in its cell on a clean face, where a film that grows is crowded and rough. Energies are electronic, with no zero-point energy unless they say so. Against 15 barriers of small molecules on Ru, Rh, Ir and NiAl, derived from measurements (three are those of functionals that match molecular beams, one of them RPBE), the mean absolute error was 0.41 eV (46% of the mean size) in rev-vdW-DF2, 0.50 (55%) in r²SCAN+rVV10, 0.35 (39%) in optB88-vdW and 0.16 (18%) in RPBE. On average rev-vdW-DF2 put the 7 from the gas 0.56 eV (77%) too low, the 5 splittings on the surface 0.29 eV (31%) too low and the 3 recombinations 0.28 eV (22%) too high. In rev-vdW-DF2, 29 differences between them of over 0.2 eV (0.87 on average) were 58% off, and 86% had the right sign. So rev-vdW-DF2 missed our pass mark (0.2 eV and 25%, with differences under 50% off and 85% right in sign). RPBE met it. Trends between faces are barely tested. No measured case had a halogen, a precursor or a large ligand, or was on Mo or a silicide. In all 26 whole reactions that were checked against tabulated enthalpies (of metal halides, carbonyls and RuO₄), all four methods put the way from the gaseous precursor to the film too far uphill, by a mean 1.6 to 1.9 eV a molecule (47% to 57% of the mean size). Their spread doesn't show this error, and how it's shared among the steps is unknown."], "members": [{"member": "CsCl-type RuSi(110)", "rev-vdW-DF2": 0.09, "r²SCAN+rVV10": 0.05, "optB88-vdW": 0.08, "RPBE": 0.13}, {"member": "RuAl(100)", "note": "Ru(CH3C(O)CC(CH3)O)(acac)(CO)2* is 0.16 eV higher in rev-vdW-DF2 in the lowest pose found with no bond past the usual limit. ", "rev-vdW-DF2": 0.48, "r²SCAN+rVV10": 0.73, "optB88-vdW": 0.49, "RPBE": 0.51}], "agreement": {"margin": 0.05, "all methods but RPBE": {"on_each_member's_sign": {"agree": 1, "disagree": 0, "too_close_to_tell": 1}, "on_each_pair's_order": {"agree": 1, "disagree": 0}}, "all methods": {"on_each_member's_sign": {"agree": 1, "disagree": 0, "too_close_to_tell": 1}, "on_each_pair's_order": {"agree": 1, "disagree": 0}}, "r²SCAN+rVV10 against rev-vdW-DF2": {"on_each_member's_sign": {"agree": 1, "disagree": 0, "too_close_to_tell": 1}, "on_each_pair's_order": {"agree": 1, "disagree": 0}, "mean_difference": 0.105, "mean_absolute_difference_as_percent_of_the_mean_size": 50.9, "mean_absolute_difference_in_changes_between_members_as_percent_of_their_mean_size": 74.4}, "optB88-vdW against rev-vdW-DF2": {"on_each_member's_sign": {"agree": 2, "disagree": 0}, "on_each_pair's_order": {"agree": 1, "disagree": 0}, "mean_difference": 0.0, "mean_absolute_difference_as_percent_of_the_mean_size": 3.5, "mean_absolute_difference_in_changes_between_members_as_percent_of_their_mean_size": 5.1}, "RPBE against rev-vdW-DF2": {"on_each_member's_sign": {"agree": 2, "disagree": 0}, "on_each_pair's_order": {"agree": 1, "disagree": 0}, "mean_difference": 0.035, "mean_absolute_difference_as_percent_of_the_mean_size": 12.3, "mean_absolute_difference_in_changes_between_members_as_percent_of_their_mean_size": 2.6}}}]}